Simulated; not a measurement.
{"formula": "Pd5CuSb", "space_group": "P4/mmm", "property": "relaxed structure and formation energy", "method": {"name": "r²SCAN", "program": "dft", "known_error": "On alloys and other crystals with few anions or none in our tests, it missed measured formation enthalpies by 0.05 eV per atom and volumes by 1.5% on average. Its competing phases and elements may have used any of our builds. Put on one zero, their energies agreed within 0.13 meV per atom in nine of ten, but about one magnetic run in fifty ended in another state."}, "notes": ["A learned potential took the relaxation's first steps, and DFT finished it. No distortion of lower symmetry was looked for, except any that an order of spins or orbitals brings, so the crystal may be unstable against one.", "The values with spin–orbit coupling rest on a further run, with no atom moved. All the others leave it out.", "The hull is built from a list of measured and predicted phases of these elements, in the same method. Most of those were relaxed by a learned potential and then loosely by DFT, which in a few left the potential's cell as it was.", "In our tests the cohesive energies of 22 transition metals missed by 0.4 eV per atom on average, and a compound carries its elements' errors in proportion.", "The states at the Fermi level are averaged over about 0.1 eV.", "A label such as Pd1 counts that element's sites, in the structure's order.", "The formation energy is relative to fcc Pd (ferromagnetic in r²SCAN, unlike the real metal; the moments lower that metal by about 10 meV per Pd atom), fcc Cu and rhombohedral Sb.", "Our list of phases has no other structure of this formula, so none was compared."], "values": {"formation_energy_eV_per_atom": -0.233, "energy_above_hull_meV_per_atom": 59, "cohesive_energy_eV_per_atom": 4.08, "band_gap_eV": 0.0, "states_at_fermi_level_per_eV_per_atom": 0.52, "unenhanced_sommerfeld_coefficient_mJ_per_K2_per_mol_of_atoms": 1.22, "density_g_per_cm3": 10.46, "volume_Å3_per_atom": 16.27, "magnetic_order": "none", "formation_energy_with_spin_orbit_eV_per_atom": -0.228, "band_gap_with_spin_orbit_eV": 0.0, "states_at_fermi_level_with_spin_orbit_per_eV_per_atom": 0.52, "dimensions_of_bonding": 3, "is_polar": false, "nearest_neighbours_Å": {"Pd–Sb": 2.64, "Pd–Cu": 2.73, "Pd–Pd": 2.73}, "neighbours": {"Pd1": "8 Pd at 2.73 Å and 4 Cu at 2.81 Å [cuboctahedron]", "Pd2": "2 Sb at 2.64 Å, 6 Pd (2 at 2.73 and 4 at 2.81 Å) and 2 Cu at 2.73 Å", "Cu": "12 Pd (8 at 2.73 and 4 at 2.81 Å) [cuboctahedron]", "Sb": "8 Pd at 2.64 Å [distorted cube]"}, "shortest_distances_of_other_pairs_Å": {"Cu–Cu": 3.97, "Sb–Sb": 3.97}, "lowest_mixture_of_other_formulas": [{"formula": "Pd5Sb", "space_group": "C2/m", "share_of_atoms": 0.457, "formation_energy_eV_per_atom": -0.315, "structure_is_by_analogy": true}, {"formula": "PdCu", "space_group": "Pm-3m", "share_of_atoms": 0.286, "formation_energy_eV_per_atom": -0.124, "structure_is_from": "the Materials Project"}, {"formula": "Pd20Sb7", "space_group": "R-3", "share_of_atoms": 0.257, "formation_energy_eV_per_atom": -0.439, "structure_is_from": "the Materials Project"}], "energy_above_that_mixture_meV_per_atom": 59}, "structure": {"cell": {"a": 3.968, "c": 7.234}, "sites": [["Pd", "1a", 0, 0, 0], ["Pd", "4i", 0, 0.5, 0.2587], ["Cu", "1c", 0.5, 0.5, 0], ["Sb", "1b", 0, 0, 0.5]], "relaxed_in": "r²SCAN", "before_relaxation": {"source": "a guess, made by putting other elements into a known structure and scaling its cell", "space_group": "P4/mmm", "cell": {"a": 4.071, "c": 7.062}, "sites": [["Pd", "1a", 0, 0, 0], ["Pd", "4i", 0, 0.5, 0.2798], ["Cu", "1c", 0.5, 0.5, 0], ["Sb", "1b", 0, 0, 0.5]]}}, "notes_on_the_results": {"notes": ["No lower state came from starting with parallel spins."]}, "run_times": {"relaxation_and_ground_state": ["The learned potential PET-MAD, first guess at the structure, which DFT may not use (7 atoms): 12 s on 4 vCPUs (Intel Xeon).", "r²SCAN single point, 5 runs (7 atoms): from 6 s (294 k-points, light settings) to 12 s (810 k-points) on 4 vCPUs (AMD EPYC), summing to 47 s.", "r²SCAN relaxation (7 atoms, 384 k-points, 4 steps): 11 s on 4 vCPUs (Intel Xeon).", "r²SCAN single point with band energies (7 atoms, 384 k-points, bands at 175 k-points): 11 s on 4 vCPUs (AMD EPYC).", "r²SCAN single point with density of states (7 atoms, 216 k-points, 1,728-point k-mesh for the density of states): 14 s on 4 vCPUs (Intel Xeon).", "r²SCAN+SOC single point with density of states (7 atoms, 216 k-points, 1,728-point k-mesh for the density of states): 17 s on 16 vCPUs (AMD EPYC).", "Together these used 11 vCPU-minutes."]}}